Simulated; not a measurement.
{"formula": "BaNdFe2O5", "space_group": "Pmma", "property": "orbital make-up of the electronic states", "method": {"name": "r²SCAN+U (U = 2.5 eV on Fe), with Löwdin's projections of the states", "program": "our DFT code", "known_error": "In our tests on eleven compounds of Cr to Ni, VASP's U, which acts on other orbitals than our DFT code's, gave the d states 1 to 9 points more of the valence edge, in one made the lowest empty state another band's, and moved the d states' centre up by up to 0.4 eV and the anion's p down by up to 0.6 in the five where those were compared, while another choice of orbitals often changes a share by 10 to 60% of itself."}, "notes": ["Our DFT code projects the states on free atoms' orbitals, made orthogonal by Löwdin's method, and our own script averages over energy, so counts and shares are approximate.", "A shell's centre is the mean energy of the middle 80% of its filled states, over all its element's atoms, and its marks are the means around their 10% and 90% points. Its count includes its share of the bonds, so a formally empty shell has one too.", "What a shell has below the lowest energy that is counted, as in the 2s bands of N, O and F, is left out, so its count can be short.", "Energies are from the valence-band top, and states are counted down to −12 eV, or −17 for Ba 5p. A shell may have gaps between its marks, so its centre is a mean and needn't be a level. Weight in a distant band can pull a mark far out, and the centre too.", "The U lowers the filled states of the shell that it acts on and raises the empty ones, so these figures depend on its size.", "The shares of the highest filled and the lowest empty state are means over any states that are degenerate with them. Those within 0.3 eV can differ, since a flatter band nearby can outweigh that state.", "The rest of the states lies in shells that aren't named, such as most elements' outer s, or in no orbital, as between the atoms. Most metals' empty p shells aren't projected on, so their neighbours' counts and shares take in part of that weight.", "The empty d shell of Ba is projected on for the shares, and not for the counts.", "The d shells of Ba and Nd are wide enough to take in part of the neighbours' states, so their weight in the filled states can be too high.", "These states are calculated without spin–orbit coupling, which would split Ba 5p.", "The remaining notes are on the crystal's structure and ground state.", "A measured crystal that otherwise matches it is reported with a distortion to a lower symmetry, which the calculated one lacks.", "Nd is calculated as trivalent, with its 4f electrons held in the core, so their moment and levels are left out. Its PAW file is pslibrary's, regenerated with an added f projector that was set by agreement with VASP.", "In our tests on oxides, the gap in r²SCAN with a U missed measured ones by 0.5 eV on average, and was about as often too wide as too narrow.", "r²SCAN+U can choose the wrong magnetic order, or give one to a crystal that really has none."], "caution": "The crystal's structure or ground state is in some doubt; see the notes after the results.", "structure": {"cell": {"a": 8.189, "b": 3.89, "c": 7.67}, "sites": [["Ba", "2a", 0, 0, 0], ["Nd", "2c", 0, 0, 0.5], ["Fe", "2f", 0.25, 0.5, 0.2489], ["Fe", "2f", 0.25, 0.5, 0.7366], ["O", "2e", 0.25, 0, 0.3072], ["O", "2e", 0.25, 0, 0.6866], ["O", "2f", 0.25, 0.5, 0.004], ["O", "4j", 0.0137, 0.5, 0.3021]], "relaxed_in": "r²SCAN+U (U = 2.5 eV on Fe)", "starting_structure": "a measured one from the Crystallography Open Database"}, "values": {"filled_shells": {"Ba 5p": {"electrons_per_atom": 5.9, "centre_eV": -12.5, "lower_mark_eV": -12.8, "upper_mark_eV": -11.7}, "Nd 5d": {"electrons_per_atom": 1.2, "centre_eV": -4.05, "lower_mark_eV": -6.0, "upper_mark_eV": -2.3}, "Fe 3d": {"electrons_per_atom": 6.0, "centre_eV": -4.79, "lower_mark_eV": -7.3, "upper_mark_eV": -1.1}, "O 2p": {"electrons_per_atom": 5.1, "centre_eV": -3.46, "lower_mark_eV": -5.8, "upper_mark_eV": -1.8}}, "shares_within_0.3_eV_of_the_valence_band_top_percent": {"Fe 3d": 79, "O 2p": 18, "Ba 5d": 1, "Nd 5d": 1, "the rest": 2}, "shares_within_0.3_eV_of_the_conduction_band_bottom_percent": {"Fe 3d": 55, "Nd 5d": 21, "O 2p": 15, "the rest": 9}, "shares_of_the_highest_filled_state_percent": {"Fe 3d": 75, "O 2p": 23, "Nd 5d": 1, "the rest": 2}, "shares_of_the_lowest_empty_state_percent": {"Fe 3d": 54, "Nd 5d": 25, "O 2p": 13, "the rest": 8}}, "ground_state": {"method": "r²SCAN+U", "program": "our DFT code", "energy_above_hull_meV_per_atom": 2, "magnetic_order_without_4f_moments": "antiferromagnetic"}, "notes_on_the_results": {"notes": ["The highest energy at which Ba 5p holds most of the states is −12.10 eV, and the next band begins 4.60 eV above that.", "The remaining notes are on the crystal's structure and ground state.", "The crystal's relaxation began in space group Pmc2_1 with 18 atoms in the primitive cell, and ended within 0.03 Å of the higher symmetry of space group Pmma.", "The lowest calculated mixture of competing phases rests on the fitted energy of Fe, with which that metal's compounds are usually off by 0.1 eV for each of its atoms, and seldom by over 0.3. Alloys and other metal-rich compounds of Fe are left out in r²SCAN+U, and one of them might lower the mixture.", "The electrons with a U may settle in several states, and this is the lowest that a search found in this cell."]}, "run_times": {"this_property": ["Our DFT code, r²SCAN+U single point with density of states, 2 runs (36 atoms, 48 k-points, 392-point k-mesh for the density of states, spin-polarised): 1.9 to 2.3 min each on 16 vCPUs (AMD EPYC).", "Of these, the runs added for the analysis of the shells (methods run: r²SCAN+U) used 30 vCPU-minutes.", "Of these, the runs added for the analysis of the band edges (methods run: r²SCAN+U) used 37 vCPU-minutes.", "A calculation may also rest on runs that weren't added for it."]}}